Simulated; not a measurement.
{"formula": "HfAuGa", "space_group": "P-6m2", "property": "Seebeck coefficient against doping and temperature", "of": {"carriers": "electrons"}, "method": {"name": "Boltzmann equation at a constant relaxation time, on HSE06's bands with spin–orbit coupling, as our own script fitted them to its levels and r²SCAN's", "program": "The DFT code and BoltzTraP2 26.3.1", "known_error": "In our tests on five undoped semimetals at 300 K, it had the wrong sign in two, and missed the measured coefficients by 8 to 79 μV/K, while it gave another, Fe₂VAl, a false gap of about 1 eV. In later tests with the DFT code on ScAs and WSi₂, whose bands overlap by over 1 eV, it had the right signs, and missed their small coefficients by up to 7 μV/K. Our only test on a doped crystal whose bands overlap by over 0.1 eV in r²SCAN was Cu₃SbSe₄, which is really a semiconductor, and there it missed measured coefficients by up to 370 μV/K."}, "notes": ["Each mass is that of one parabolic band with as many electrons and the same conductivity or Seebeck coefficient. Those are of the electrons alone, and count the undoped crystal's own among them.", "The values without an axis are for grains of all orientations side by side.", "While one sign of carrier conducts, the coefficient depends on how the relaxation time changes with energy, and not on its length. The second set of values has scattering in proportion to the density of states, which in doped crystals missed measurements by more, nearly always falling short, and sometimes had the wrong sign. Among undoped semimetals it had the measured sign in CoSi, NbP, NbAs, TaAs and ScAs, but on r²SCAN's bands not in Fe₂VAl.", "Doping only moves the Fermi level in the static crystal's bands, which is crude at 10²¹ per cm³. Phonon drag and polarons are left out, and whether the crystal can be so doped or so heated isn't calculated.", "The remaining notes are on the crystal's structure and ground state.", "A real form can lie above another if it is made at high pressure or temperature. DFT can also misrank two forms, as r²SCAN puts rutile above anatase, and hcp Co above bcc."], "caution": "Some of these results are doubtful; see the notes after them.", "values": {"net_doping_per_cm3": [1e+18, 1e+19, 1e+20, 1e+21], "seebeck_coefficient_microvolt_per_K": {"300 K": [-14, -14, -15, -13], "600 K": [-17, -17, -17, -20], "900 K": [-14, -14, -15, -21]}, "seebeck_coefficient_with_scattering_by_density_of_states_microvolt_per_K": {"300 K": [49, 48, 41, 1], "600 K": [98, 98, 96, 59], "900 K": [96, 96, 97, 91]}, "seebeck_coefficient_by_axis_microvolt_per_K": {"a": {"300 K": [-6, -6, -6, -5], "600 K": [-2, -2, -3, -4], "900 K": [4, 4, 4, 0]}, "c": {"300 K": [-42, -42, -41, -34], "600 K": [-61, -61, -61, -58], "900 K": [-70, -70, -71, -72]}}, "conductivity_over_relaxation_time_1e18_per_ohm_m_s": {"300 K": [110, 110, 110, 130], "600 K": [110, 110, 120, 130], "900 K": [120, 120, 120, 130]}, "conductivity_over_relaxation_time_by_axis_1e18_per_ohm_m_s": {"a": {"300 K": [130, 130, 130, 140], "600 K": [130, 130, 130, 130], "900 K": [130, 130, 130, 130]}, "c": {"300 K": [82, 82, 85, 120], "600 K": [83, 84, 86, 110], "900 K": [86, 86, 89, 110]}}, "undoped_seebeck_coefficient_microvolt_per_K": {"300 K": -14, "600 K": -17, "900 K": -14}, "undoped_seebeck_coefficient_with_scattering_by_density_of_states_microvolt_per_K": {"300 K": 49, "600 K": 98, "900 K": 96}, "undoped_seebeck_coefficient_by_axis_microvolt_per_K": {"a": {"300 K": -6, "600 K": -2, "900 K": 4}, "c": {"300 K": -42, "600 K": -61, "900 K": -70}}, "undoped_conductivity_over_relaxation_time_1e18_per_ohm_m_s": {"300 K": 110, "600 K": 110, "900 K": 120}, "undoped_conductivity_over_relaxation_time_by_axis_1e18_per_ohm_m_s": {"a": {"300 K": 130, "600 K": 130, "900 K": 130}, "c": {"300 K": 82, "600 K": 83, "900 K": 86}}, "undoped_carriers_of_each_sign_per_cm3": {"300 K": 9.1e+20, "600 K": 9.4e+20, "900 K": 1e+21}, "fermi_level_above_the_conduction_band_bottom_eV": {"300 K": [0.11, 0.11, 0.11, 0.17], "600 K": [0.09, 0.09, 0.1, 0.16], "900 K": [0.07, 0.07, 0.08, 0.15]}, "conductivity_mass_in_electron_masses": {"300 K": [0.85, 0.85, 0.86, 0.91], "600 K": [0.91, 0.91, 0.91, 0.97], "900 K": [0.98, 0.98, 0.99, 1.0]}, "seebeck_mass_in_electron_masses": {"300 K": [3.0, 3.0, 2.9, 2.5], "600 K": [2.6, 2.6, 2.6, 2.3], "900 K": [2.3, 2.3, 2.3, 2.1]}, "highest_power_factor_over_relaxation_time_1e10_W_per_m_K2_s": {"300 K": 2.6, "600 K": 5.2, "900 K": 5.6}, "doping_at_that_power_factor_per_cm3": {"300 K": 4e+20, "600 K": 1e+21, "900 K": 1e+21}, "seebeck_coefficient_at_that_power_factor_microvolt_per_K": {"300 K": -15, "600 K": -20, "900 K": -21}, "overlap_of_these_bands_eV": 0.86}, "structure": {"cell": {"a": 4.323, "c": 6.715}, "sites": [["Hf", "1a", 0, 0, 0], ["Hf", "1b", 0, 0, 0.5], ["Au", "2h", "1/3", "2/3", 0.2114], ["Ga", "2i", "2/3", "1/3", 0.2919]], "relaxed_in": "r²SCAN", "starting_structure": "a calculated one from the Materials Project"}, "ground_state": {"method": "r²SCAN", "program": "dft", "energy_above_hull_meV_per_atom": 12, "magnetic_order": "none"}, "notes_on_the_results": {"notes": ["The bands are r²SCAN's, corrected by a fit to HSE06's own levels at 38 k-points. Near the edges the fit misses a point that is left out of it by about 2 meV, on average.", "The bands have an overlap of 0.86 eV, against an overlap of 0.77 eV in r²SCAN with spin–orbit coupling. A narrow gap or an overlap can change much with the method, and these results with it. HSE06 was made self-consistent on a thin k-mesh, which can widen a narrow gap by about 0.05 eV.", "Within 0.3 eV of their bottom, the conduction bands have minima at M (3 valleys). Valleys with a barrier of under 15 meV between them count as one.", "BoltzTraP2 interpolated the bands from 680 k-points that symmetry leaves distinct, and misses further points in and around the overlap by about 2 meV.", "If the real crystal has a gap, even HSE06 may leave it too narrow or closed, since the structure was relaxed without one, which can move the bonds that set it.", "The undoped crystal's own electrons and holes change the coefficient by 10 μV/K or more up to 10²¹ per cm³ at 300 K, up to 10²¹ at 600 K and up to 10²¹ at 900 K, and the second set's often at heavier doping and lower temperature too. Those values hang on the overlap, and on giving electrons and holes the same relaxation time.", "The undoped values hang on the overlap, and the coefficient above all on the assumption that electrons and holes have the same relaxation time. At 300, 600 and 900 K the two sets disagree even in its sign, so the bands alone don't settle it.", "The highest power factor is sought among the dopings of 10¹⁷ to 10²¹ per cm³ that give the coefficient the carriers' own sign, and leave the Fermi level within 0.5 eV of the overlap. At 600 and 900 K it is still rising at one of those limits. At 300, 600 and 900 K its coefficient is under 100 μV/K in size, so the carriers' own conduction of heat would leave a poor thermoelectric.", "The remaining notes are on the crystal's structure and ground state.", "The crystal lies 12 meV per atom above another structure of this formula, one from our own calculations in space group P6_3mc."]}, "run_times": {"this_property": ["r²SCAN+SOC single point with band energies, 11 runs (6 atoms, 600 k-points): from 17 s (bands at 48 k-points) to 37 s (bands at 94 k-points) on 16 vCPUs (AMD EPYC), summing to 5.3 min.", "Gaussian-process model of a hybrid's correction to the bands, 3 runs: 2 s each on 4 vCPUs (AMD EPYC), summing to 6 s.", "HSE06+SOC single point with band energies, 2 runs (6 atoms, 48 k-points, light settings): 4.7 min (bands at 12 k-points) and 6.2 min (bands at 18 k-points) on 16 vCPUs (AMD EPYC).", "BoltzTraP2, band interpolation and Boltzmann transport (6 atoms, 20 bands, 680 irreducible k-points): 60 s on 4 vCPUs (AMD EPYC).", "BoltzTraP2, band interpolation and search for valleys (6 atoms, 20 bands, 680 irreducible k-points): 45 s on 4 vCPUs (AMD EPYC).", "Together these used 4.4 vCPU-hours."]}}